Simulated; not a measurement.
{"formula": "GaCrTeO6", "space_group": "P4_2nm", "property": "electronic permittivity and Born charges", "method": {"name": "HSE06 perturbation theory, with the ions held, on the structure from r²SCAN+U (U = 1 eV on Cr), in its magnetic order and averaged over that order's domains", "program": "dft", "known_error": "In our tests of HSE06 on 15 magnetic insulators, beside four in which it gave no value or didn't finish, the electronic permittivity was typically 6% from the measured one, and no crystal's mean error was much over 10%, except in two compounds of Eu, whose values were 20 and 51% too high."}, "notes": ["The indices and the reflectance, at normal incidence, hold well below the gap and above the vibrations, and the polarisability is by Clausius and Mossotti's relation. A single permittivity is a mean over directions, and the single index and the reflectance follow from the mean electronic permittivity. The principal indices are listed lowest first, and the birefringence is their spread.", "Tensors have x along a and y in the plane of a and b, and a Born tensor is that of the atom at its site's listed position, with a row for each direction of the field. An element's sites are numbered in the structure's order.", "The structure's stability wasn't tested in HSE06.", "The values leave out spin–orbit coupling.", "The remaining notes are on the crystal's structure and ground state.", "In our tests on oxides, the gap in r²SCAN with a U missed measured ones by 0.5 eV on average, and was about as often too wide as too narrow.", "r²SCAN+U can choose the wrong magnetic order, or give one to a crystal that really has none."], "values": {"electronic_permittivity": 4.24, "refractive_index": 2.06, "principal_refractive_indices": [2.014, 2.014, 2.145], "birefringence": 0.131, "reflectance_below_the_gap": 0.12, "electronic_polarisability_Å3_per_formula_unit": 11.6, "electronic_permittivity_tensor": [[4.06, 0, 0], [0, 4.06, 0], [0, 0, 4.6]], "born_charges_e": [{"site": "Ga", "mean": 3.57, "tensor": [[3.47, -0.4, 0], [-0.4, 3.47, 0], [0, 0, 3.76]]}, {"site": "Cr", "mean": 3.38, "tensor": [[3.19, -0.53, 0], [-0.53, 3.19, 0], [0, 0, 3.76]]}, {"site": "Te", "mean": 5.49, "tensor": [[5.42, -0.72, 0], [-0.72, 5.42, 0], [0, 0, 5.65]]}, {"site": "O1", "mean": -2.07, "tensor": [[-2.06, -0.82, -0.19], [-0.82, -2.06, -0.19], [-0.11, -0.11, -2.07]]}, {"site": "O2", "mean": -2.02, "tensor": [[-1.82, -0.6, -0.03], [-0.6, -1.82, -0.03], [-0.1, -0.1, -2.41]]}, {"site": "O3", "mean": -2.14, "tensor": [[-2.16, -0.93, 0.13], [-0.93, -2.16, 0.13], [0.27, 0.27, -2.1]]}]}, "structure": {"cell": {"a": 4.556, "c": 9.022}, "sites": [["Ga", "2a", 0, 0, 0], ["Cr", "2a", 0, 0, 0.331], ["Te", "2a", 0, 0, 0.6658], ["O", "4c", 0.1925, 0.1925, 0.829], ["O", "4c", 0.1932, 0.1932, 0.5026], ["O", "4c", 0.1992, 0.1992, 0.1644]], "relaxed_in": "r²SCAN+U (U = 1 eV on Cr)", "starting_structure": "a calculated one from the Alexandria database"}, "ground_state": {"method": "r²SCAN+U", "program": "dft", "energy_above_hull_meV_per_atom": 0, "magnetic_order": "antiferromagnetic"}, "run_times": {"this_property": ["HSE06 single point (36 atoms, 12 k-points, spin-polarised): 60 s on 16 vCPUs (AMD EPYC).", "HSE06 DFPT permittivity and Born charges with their ground state (36 atoms, 12 k-points, further k-points of its own for the field's response, spin-polarised): 7.7 min on 32 vCPUs (AMD EPYC).", "Together these used 4.4 vCPU-hours."]}}